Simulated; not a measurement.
{"formula": "Zn2GeF8", "space_group": "C2/m", "property": "spin–orbit splittings at the band edges", "method": {"name": "r²SCAN with spin–orbit coupling", "program": "dft", "known_error": "In our tests on 11 semiconductors with no atom heavier than tellurium, r²SCAN's split-off energies were typically 5% under the measured ones (in Carrier and Wei, arXiv:cond-mat/0403409), while its gaps are usually too narrow, and its spin splittings have had only one test against measurement (Sakano et al., arXiv:1205.3005)."}, "notes": ["The bands, and so the gap, were made self-consistent with spin–orbit coupling, with no atom moved.", "The crystal has an inversion, which with time reversal keeps every level twofold, so no band's spins are split.", "Coordinates of k are in the reciprocal axes of the conventional cell.", "The remaining notes are on the crystal's structure and ground state.", "The gap of a halide in r²SCAN is typically 25 to 35% too narrow, by our tests."], "values": {"r²SCAN_gap_without_the_coupling_eV": 4.66, "r²SCAN_gap_with_the_coupling_eV": 4.66, "valence_top_at": "near k = (0.61, 0.2, −0.44)", "conduction_bottom_at": "Γ", "valence_spin_splitting_meV": 0, "valence_spin_splitting_coefficient_α_eV_Å": 0, "conduction_spin_splitting_meV": 0, "conduction_spin_splitting_coefficient_α_eV_Å": 0}, "structure": {"cell": {"a": 8.92, "b": 6.624, "c": 4.234, "beta": 90.41}, "sites": [["Zn", "4i", 0.3776, 0, 0.7504], ["Ge", "2a", 0, 0, 0], ["F", "4i", 0.1583, 0, 0.7366], ["F", "4i", 0.3986, 0, 0.257], ["F", "8j", 0.096, 0.1926, 0.2228]], "relaxed_in": "r²SCAN", "starting_structure": "a calculated one from the Alexandria database"}, "ground_state": {"method": "r²SCAN", "program": "dft", "energy_above_hull_meV_per_atom": 64, "magnetic_order": "none"}, "notes_on_the_results": {"notes": ["Without the coupling, neither edge is a threefold level that lies clear of the other bands, so no split-off energy is given."]}, "run_times": {"this_property": ["r²SCAN+SOC single point with band energies (11 atoms, 80 k-points, with a search for the band edges): 3.4 min on 16 vCPUs (Intel Xeon)."]}}